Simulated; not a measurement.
{"material": "amorphous Si₀.₉B₀.₁O₁.₉₅ on monolayer WSe₂", "family": "amorphous insulators on monolayer channels", "design": {"channel": "WSe2", "host": "Si", "guest": "B", "share": 0.1, "nitrogen": 0}, "what": "one periodic stack of amorphous Si₀.₉B₀.₁O₁.₉₅ and monolayer WSe₂, with two interfaces", "formula": "W12B4H8O90Se24Si40", "method": "A stack is periodic, with one perfect trigonal prismatic sheet of 12 formula units between the two faces of a film of the insulator. The film was melted and quenched alone by the learned potential PET-MAD, with every mass set to 25 u, and four hydrogens on each face, which extra anions balance (two H₂O in an oxide). Restraints kept it within 21 Å, the anions apart, and each hydrogen on an anion near its face. That potential, with D3's dispersion, laid the sheet on the film and set the stack's height. Then r²SCAN+rVV10 relaxed its atoms for up to about eight steps at Γ, and r²SCAN at one other k-point lined up the sheet and the film's middle by the potentials at their atoms. The insulator's edges are medians over 6 cells of the glass alone, which PET-MAD quenched and r²SCAN relaxed. They are from PBE0 with 1/ε∞ of exact exchange, in one snapshot of PET-MAD's zero-point and 300 K vibrations. The sheet is cut from the 2H crystal, as r²SCAN+rVV10 relaxes that. Its edges are the free sheet's in HSE06, each moved as spin–orbit coupling moves r²SCAN's. The code is our DFT code, but for the crystal, the spin–orbit shifts and the glass's ε∞, which are VASP's.", "check_against_measurements": {"summary": "This method failed its check, against 20 barriers for holes by photoemission on MoS₂ and WS₂ of one or more layers. A change of insulator was 1.31 eV off (root mean square), where 0.5 was allowed and predicting no change gives 1.28. The values were 1.0 eV off, and the worst, one each of TiO₂ and ZnO, 2.5 eV. Three changes of channel on silica were 0.95 eV off, against 0.57. Six conduction edges by internal photoemission were from 0.4 eV too low to 1.4 eV too high. These figures are from before hydrogen was tethered to the anions in the melt. The channel's gap, which the barrier for electrons subtracts, is unchecked, as are the density, the permittivity and the bonds.", "properties": {}}, "caveats": ["The barriers rest on the dipoles of the film's faces, which the potential and the assumed amount of hydrogen set, and the standard errors leave that out. The potential feels no long-range field, and nothing keeps a film unpolarised. So a stack's barriers are for the film's middle, between faces whose own can differ by 2 eV. An insulator that is grown on a sheet may meet it quite differently, and its screening of the sheet's gap isn't included.", "A stack has a gap if r²SCAN gives it over 0.3 eV at its one k-point. The others are averaged in, and the mean is unsound if they are the majority.", "By our own rule, a cell is partly crystallised if its cations' strongest Bragg peak is over half a perfect crystal's. Glassy ones have 0.15 to 0.4 of it, and some lie between.", "The hybrid's gaps of these glasses can miss those of real films by about 2 eV either way. Silica's is 9.9 eV against a measured 8.9 (Afanas'ev and Stesmans, 2000).", "The quick quench leaves defects in some films, such as molecules of water, or silicon with under four anions."], "against_photoemission": "This very pair wasn't compared. In the check's SiO₂ on multilayer WSe₂, the insulator's conduction edge over the channel's valence edge is 0.41 eV below one group's measured value. This design may miss by another amount.", "this_stack": {"electron_barrier_ev": 2.65, "hole_barrier_ev": 5.607, "r2scan_gap_at_one_k_point_ev": 2.303}, "mean_of_all_stacks": {"electron_barrier_ev": 2.631, "hole_barrier_ev": 5.627, "percent_with_a_gap": 93.75}, "partly_crystallised": false, "strongest_bragg_peak_of_the_cations": 0.197, "closest_pair_across_without_hydrogen": {"atoms": "Se–O", "angstrom": 3.05}, "hydrogens_on_no_anion": 0, "oxygens_with_two_or_more_hydrogens": 0, "silicons_with_under_four_anions": 0, "quench_ps": 13.8, "structure_from_learned_potential": {"lattice_angstrom": [[11.424, 0.0, 0.0], [-5.712, 9.894, 0.0], [0.0, 0.0, 26.904]], "sites_fractional": [["W", 0.1511, 0.6495, 0.0578], ["Se", 0.8188, 0.3174, 0.9955], ["Se", 0.816, 0.3149, 0.1193], ["W", 0.3174, 0.9826, 0.0571], ["Se", 0.9844, 0.6491, 0.9966], ["Se", 0.9848, 0.6499, 0.1196], ["W", 0.1521, 0.1504, 0.0583], ["Se", 0.8183, 0.8166, 0.996], ["Se", 0.8175, 0.8172, 0.1195], ["W", 0.3176, 0.4835, 0.0578], ["Se", 0.9858, 0.1507, 0.9969], ["Se", 0.9832, 0.1494, 0.1197], ["W", 0.483, 0.8159, 0.0568], ["Se", 0.151, 0.4831, 0.9959], ["Se", 0.1512, 0.4833, 0.1199], ["W", 0.4843, 0.3162, 0.0573], ["Se", 0.1508, 0.9842, 0.9964], ["Se", 0.1518, 0.983, 0.1197], ["W", 0.6508, 0.6503, 0.0577], ["Se", 0.3176, 0.3165, 0.996], ["Se", 0.3189, 0.3173, 0.1197], ["W", 0.8168, 0.9829, 0.0575], ["Se", 0.4841, 0.6489, 0.9955], ["Se", 0.4844, 0.651, 0.1193], ["W", 0.6505, 0.15, 0.0564], ["Se", 0.3162, 0.8157, 0.9951], ["Se", 0.3179, 0.8168, 0.1193], ["W", 0.8181, 0.4826, 0.0579], ["Se", 0.4835, 0.15, 0.9948], ["Se", 0.4841, 0.1484, 0.1182], ["W", 0.9847, 0.8165, 0.058], ["Se", 0.6517, 0.4835, 0.996], ["Se", 0.6511, 0.4837, 0.1191], ["W", 0.9844, 0.3173, 0.058], ["Se", 0.6509, 0.9827, 0.995], ["Se", 0.6489, 0.9834, 0.1177], ["O", 0.9735, 0.5805, 0.6151], ["O", 0.9233, 0.354, 0.6615], ["O", 0.2935, 0.146, 0.7788], ["Si", 0.1139, 0.312, 0.7798], ["Si", 0.7074, 0.0335, 0.742], ["O", 0.0796, 0.9701, 0.4197], ["Si", 0.4081, 0.1178, 0.3466], ["O", 0.8406, 0.4581, 0.7557], ["O", 0.3179, 0.5434, 0.5545], ["Si", 0.0323, 0.5115, 0.6524], ["O", 0.4048, 0.9907, 0.5605], ["Si", 0.3079, 0.0048, 0.6675], ["O", 0.0487, 0.82, 0.8042], ["O", 0.5244, 0.6413, 0.42], ["Si", 0.131, 0.4693, 0.2848], ["O", 0.0146, 0.8089, 0.902], ["O", 0.2752, 0.586, 0.2604], ["O", 0.3242, 0.9294, 0.7151], ["O", 0.3052, 0.7562, 0.782], ["O", 0.1091, 0.3832, 0.4883], ["O", 0.7836, 0.7752, 0.2581], ["O", 0.6022, 0.1241, 0.2443], ["Si", 0.106, 0.9873, 0.3097], ["O", 0.5964, 0.636, 0.5972], ["O", 0.7226, 0.1343, 0.6348], ["O", 0.4659, 0.7085, 0.3312], ["B", 0.4774, 0.2767, 0.5417], ["Si", 0.7558, 0.2776, 0.4296], ["Si", 0.5052, 0.5249, 0.4586], ["O", 0.4534, 0.0958, 0.6406], ["O", 0.4274, 0.6986, 0.6355], ["Si", 0.4844, 0.2617, 0.4448], ["O", 0.4618, 0.852, 0.2537], ["O", 0.6627, 0.0009, 0.3154], ["O", 0.7463, 0.5346, 0.5739], ["O", 0.2471, 0.43, 0.8074], ["Si", 0.1888, 0.1253, 0.7346], ["O", 0.0745, 0.6491, 0.3976], ["O", 0.1023, 0.3197, 0.2716], ["Si", 0.4731, 0.7308, 0.3918], ["O", 0.0265, 0.1929, 0.8198], ["O", 0.7227, 0.1676, 0.3857], ["O", 0.7479, 0.3914, 0.2566], ["O", 0.4087, 0.2199, 0.4982], ["O", 0.9331, 0.7827, 0.5871], ["O", 0.08, 0.5853, 0.8044], ["O", 0.0661, 0.5846, 0.7064], ["Si", 0.5968, 0.2609, 0.2589], ["Si", 0.2559, 0.8643, 0.5727], ["O", 0.8732, 0.6861, 0.4132], ["B", 0.7358, 0.4366, 0.724], ["O", 0.0589, 0.0857, 0.338], ["Si", 0.0341, 0.1378, 0.5641], ["Si", 0.3694, 0.7265, 0.2906], ["O", 0.2487, 0.1026, 0.6834], ["O", 0.5462, 0.9248, 0.7425], ["B", 0.1976, 0.7017, 0.8138], ["Si", 0.9811, 0.239, 0.4721], ["O", 0.2648, 0.0439, 0.3174], ["Si", 0.1961, 0.6432, 0.3708], ["O", 0.1396, 0.4939, 0.3451], ["Si", 0.3587, 0.1047, 0.8239], ["O", 0.3514, 0.4337, 0.4788], ["O", 0.5033, 0.2848, 0.2196], ["O", 0.8238, 0.6543, 0.6657], ["O", 0.7018, 0.3546, 0.6825], ["O", 0.2026, 0.766, 0.8581], ["O", 0.9212, 0.8287, 0.4934], ["Si", 0.7881, 0.0345, 0.6391], ["O", 0.4629, 0.0146, 0.3579], ["Si", 0.73, 0.6552, 0.7104], ["O", 0.8352, 0.0666, 0.8886], ["O", 0.997, 0.8286, 0.3246], ["Si", 0.8679, 0.635, 0.6108], ["O", 0.4832, 0.3914, 0.5592], ["O", 0.7926, 0.0072, 0.699], ["O", 0.9362, 0.1033, 0.6128], ["Si", 0.9529, 0.8731, 0.7809], ["O", 0.4281, 0.0206, 0.8025], ["O", 0.4671, 0.2367, 0.8545], ["Si", 0.8852, 0.0587, 0.8332], ["O", 0.5431, 0.2256, 0.5685], ["O", 0.0417, 0.9929, 0.7427], ["O", 0.8542, 0.915, 0.4067], ["O", 0.009, 0.488, 0.2626], ["O", 0.0153, 0.3641, 0.7587], ["O", 0.3891, 0.1742, 0.3991], ["O", 0.1664, 0.5191, 0.6308], ["O", 0.8754, 0.5495, 0.3312], ["O", 0.1472, 0.8496, 0.5313], ["Si", 0.4034, 0.9081, 0.7606], ["O", 0.1754, 0.2822, 0.5608], ["Si", 0.583, 0.7329, 0.6364], ["O", 0.8516, 0.2572, 0.4675], ["O", 0.6825, 0.8867, 0.6175], ["Si", 0.932, 0.7966, 0.2671], ["Si", 0.9129, 0.5812, 0.3891], ["O", 0.0174, 0.1842, 0.4212], ["Si", 0.766, 0.2556, 0.6757], ["O", 0.616, 0.5983, 0.5025], ["Si", 0.928, 0.8372, 0.4337], ["O", 0.2108, 0.8928, 0.6271], ["O", 0.9451, 0.1289, 0.5157], ["O", 0.7317, 0.1824, 0.7297], ["B", 0.4707, 0.1021, 0.5899], ["O", 0.8317, 0.4345, 0.4145], ["O", 0.3178, 0.6796, 0.4096], ["O", 0.2607, 0.7487, 0.3235], ["O", 0.2387, 0.0111, 0.8628], ["O", 0.7171, 0.9731, 0.225], ["Si", 0.1252, 0.8522, 0.8579], ["O", 0.5239, 0.238, 0.3126], ["Si", 0.2403, 0.4089, 0.5212], ["Si", 0.8896, 0.5209, 0.2738], ["O", 0.908, 0.929, 0.8289], ["Si", 0.6083, 0.9898, 0.2595], ["O", 0.2657, 0.7306, 0.5728], ["O", 0.6114, 0.2383, 0.4526], ["O", 0.8214, 0.7584, 0.7536], ["O", 0.9259, 0.6611, 0.2449], ["O", 0.08, 0.0269, 0.558], ["O", 0.5388, 0.4188, 0.4312], ["Si", 0.9991, 0.4972, 0.7564], ["O", 0.1658, 0.2542, 0.7347], ["Si", 0.0202, 0.8726, 0.541], ["O", 0.6237, 0.6994, 0.6906], ["Si", 0.606, 0.0199, 0.368], ["O", 0.7646, 0.0327, 0.7962], ["Si", 0.0042, 0.0502, 0.3958], ["O", 0.5711, 0.8914, 0.4031], ["O", 0.0548, 0.9524, 0.2507], ["Si", 0.297, 0.6239, 0.5993], ["Si", 0.6133, 0.542, 0.558], ["O", 0.6641, 0.5023, 0.7329], ["H", 0.7702, 0.8516, 0.2528], ["H", 0.5501, 0.3543, 0.195], ["H", 0.0947, 0.2593, 0.2982], ["H", 0.8003, 0.0553, 0.218], ["H", 0.9462, 0.8327, 0.8951], ["H", 0.2335, 0.4513, 0.8407], ["H", 0.5252, 0.315, 0.8349], ["H", 0.9015, 0.1037, 0.9149]]}, "structure_after_r2scan": {"lattice_angstrom": [[11.424, 0.0, 0.0], [-5.712, 9.894, 0.0], [0.0, 0.0, 26.904]], "sites_fractional": [["W", 0.1239, 0.6297, 0.0597], ["Se", 0.7916, 0.2972, 0.9972], ["Se", 0.7888, 0.2951, 0.122], ["W", 0.2904, 0.9625, 0.0594], ["Se", 0.9568, 0.629, 0.998], ["Se", 0.9574, 0.6293, 0.1219], ["W", 0.1256, 0.1305, 0.0609], ["Se", 0.7913, 0.797, 0.9973], ["Se", 0.7903, 0.7967, 0.1219], ["W", 0.2906, 0.4625, 0.06], ["Se", 0.9591, 0.1308, 0.9994], ["Se", 0.9559, 0.1293, 0.1221], ["W", 0.4556, 0.7956, 0.0587], ["Se", 0.1239, 0.4628, 0.9979], ["Se", 0.1242, 0.4636, 0.1222], ["W", 0.4563, 0.2956, 0.0596], ["Se", 0.1241, 0.9648, 0.9984], ["Se", 0.1246, 0.9622, 0.1223], ["W", 0.6241, 0.631, 0.0594], ["Se", 0.2899, 0.2957, 0.9978], ["Se", 0.2919, 0.2971, 0.1227], ["W", 0.7893, 0.9621, 0.0596], ["Se", 0.4563, 0.6285, 0.9972], ["Se", 0.4575, 0.6309, 0.1216], ["W", 0.6235, 0.1301, 0.0586], ["Se", 0.2888, 0.7958, 0.9969], ["Se", 0.2906, 0.7963, 0.1216], ["W", 0.791, 0.4625, 0.0598], ["Se", 0.4562, 0.1296, 0.9969], ["Se", 0.457, 0.1282, 0.1211], ["W", 0.9572, 0.7964, 0.0599], ["Se", 0.624, 0.4629, 0.9978], ["Se", 0.6243, 0.4643, 0.1209], ["W", 0.9568, 0.2975, 0.0602], ["Se", 0.6234, 0.9626, 0.9967], ["Se", 0.6206, 0.9623, 0.1201], ["O", 0.9823, 0.5904, 0.6137], ["O", 0.9312, 0.3617, 0.6588], ["O", 0.2919, 0.1462, 0.7781], ["Si", 0.121, 0.3154, 0.7764], ["Si", 0.7142, 0.0417, 0.7414], ["O", 0.0879, 0.9749, 0.4217], ["Si", 0.4185, 0.1224, 0.3477], ["O", 0.848, 0.4628, 0.7527], ["O", 0.329, 0.5494, 0.5536], ["Si", 0.0404, 0.5197, 0.6505], ["O", 0.4083, 0.9999, 0.5584], ["Si", 0.3145, 0.0052, 0.6669], ["O", 0.0503, 0.8195, 0.803], ["O", 0.5287, 0.6414, 0.4177], ["Si", 0.136, 0.4779, 0.2834], ["O", 0.0135, 0.7979, 0.9015], ["O", 0.28, 0.5953, 0.2594], ["O", 0.3285, 0.9299, 0.7148], ["O", 0.3123, 0.7594, 0.7819], ["O", 0.1179, 0.3892, 0.4887], ["O", 0.7934, 0.7889, 0.2619], ["O", 0.6127, 0.1331, 0.2456], ["Si", 0.1181, 0.9946, 0.31], ["O", 0.6043, 0.6436, 0.5958], ["O", 0.7322, 0.1405, 0.6326], ["O", 0.471, 0.714, 0.3302], ["B", 0.487, 0.2833, 0.5423], ["Si", 0.7641, 0.2825, 0.4294], ["Si", 0.5121, 0.5284, 0.4573], ["O", 0.4611, 0.094, 0.6404], ["O", 0.4356, 0.7065, 0.6341], ["Si", 0.4926, 0.2648, 0.4455], ["O", 0.4697, 0.8615, 0.2539], ["O", 0.6705, 0.0048, 0.3155], ["O", 0.7564, 0.545, 0.5723], ["O", 0.2575, 0.4357, 0.8013], ["Si", 0.1914, 0.1248, 0.7325], ["O", 0.0813, 0.6541, 0.398], ["O", 0.107, 0.3284, 0.27], ["Si", 0.4791, 0.7343, 0.3907], ["O", 0.037, 0.2005, 0.818], ["O", 0.7302, 0.1707, 0.3863], ["O", 0.7512, 0.4016, 0.2563], ["O", 0.418, 0.2248, 0.4992], ["O", 0.9407, 0.7933, 0.5879], ["O", 0.0856, 0.5879, 0.8025], ["O", 0.0743, 0.5913, 0.7047], ["Si", 0.6031, 0.2673, 0.2601], ["Si", 0.2625, 0.8692, 0.5709], ["O", 0.8805, 0.6911, 0.4136], ["B", 0.7429, 0.4417, 0.7215], ["O", 0.073, 0.0932, 0.3394], ["Si", 0.0435, 0.1439, 0.5641], ["Si", 0.3755, 0.7347, 0.2897], ["O", 0.256, 0.104, 0.6819], ["O", 0.5531, 0.933, 0.7431], ["B", 0.2027, 0.7043, 0.813], ["Si", 0.9901, 0.245, 0.4724], ["O", 0.2766, 0.0505, 0.3176], ["Si", 0.2028, 0.6497, 0.3703], ["O", 0.1451, 0.5012, 0.344], ["Si", 0.3556, 0.1051, 0.824], ["O", 0.359, 0.4364, 0.4782], ["O", 0.4996, 0.2821, 0.2235], ["O", 0.8303, 0.6597, 0.6652], ["O", 0.7095, 0.3612, 0.6795], ["O", 0.2055, 0.7677, 0.8569], ["O", 0.9247, 0.8335, 0.4938], ["Si", 0.7967, 0.0404, 0.6385], ["O", 0.4706, 0.0171, 0.359], ["Si", 0.7348, 0.6589, 0.7097], ["O", 0.8436, 0.0748, 0.8869], ["O", 0.0088, 0.8366, 0.3255], ["Si", 0.8758, 0.6439, 0.6102], ["O", 0.4935, 0.3992, 0.5589], ["O", 0.7983, 0.0133, 0.6983], ["O", 0.9461, 0.1076, 0.6131], ["Si", 0.9573, 0.8757, 0.7798], ["O", 0.4285, 0.024, 0.8024], ["O", 0.4601, 0.236, 0.8556], ["Si", 0.895, 0.0673, 0.8321], ["O", 0.5516, 0.2332, 0.5704], ["O", 0.0452, 0.9903, 0.7395], ["O", 0.8638, 0.9215, 0.4063], ["O", 0.0133, 0.4959, 0.2618], ["O", 0.0229, 0.3685, 0.7553], ["O", 0.3961, 0.1759, 0.4005], ["O", 0.1743, 0.5284, 0.6282], ["O", 0.8821, 0.5564, 0.3311], ["O", 0.1499, 0.8508, 0.5306], ["Si", 0.4082, 0.912, 0.7611], ["O", 0.1849, 0.2884, 0.561], ["Si", 0.5907, 0.7393, 0.6353], ["O", 0.8617, 0.2644, 0.4673], ["O", 0.6916, 0.8928, 0.6166], ["Si", 0.9407, 0.8066, 0.2682], ["Si", 0.9199, 0.5864, 0.3889], ["O", 0.0275, 0.1894, 0.4221], ["Si", 0.774, 0.2624, 0.6731], ["O", 0.6227, 0.605, 0.5011], ["Si", 0.9348, 0.8422, 0.434], ["O", 0.2183, 0.8936, 0.626], ["O", 0.9533, 0.1358, 0.5164], ["O", 0.7376, 0.1894, 0.7273], ["B", 0.4773, 0.1067, 0.5897], ["O", 0.8383, 0.4389, 0.4139], ["O", 0.3245, 0.6842, 0.409], ["O", 0.2677, 0.7567, 0.3236], ["O", 0.2342, 0.0097, 0.862], ["O", 0.7262, 0.98, 0.2254], ["Si", 0.124, 0.8497, 0.8575], ["O", 0.5373, 0.2445, 0.3156], ["Si", 0.2496, 0.4141, 0.5209], ["Si", 0.8944, 0.5292, 0.2732], ["O", 0.9164, 0.9373, 0.8268], ["Si", 0.618, 0.9978, 0.2594], ["O", 0.2789, 0.739, 0.5693], ["O", 0.6206, 0.2432, 0.4536], ["O", 0.823, 0.7607, 0.7535], ["O", 0.9315, 0.6707, 0.2454], ["O", 0.0907, 0.0342, 0.5566], ["O", 0.5471, 0.4217, 0.4314], ["Si", 0.0065, 0.5014, 0.7543], ["O", 0.1657, 0.2521, 0.7307], ["Si", 0.0262, 0.8785, 0.5407], ["O", 0.6291, 0.7034, 0.6893], ["Si", 0.6141, 0.0228, 0.3681], ["O", 0.7756, 0.0452, 0.7949], ["Si", 0.0152, 0.056, 0.3964], ["O", 0.5795, 0.8938, 0.4032], ["O", 0.0647, 0.9614, 0.2516], ["Si", 0.3065, 0.6318, 0.5973], ["Si", 0.6221, 0.5503, 0.5567], ["O", 0.6696, 0.5054, 0.7311], ["H", 0.7805, 0.8643, 0.2532], ["H", 0.5364, 0.3554, 0.1999], ["H", 0.1062, 0.2698, 0.2959], ["H", 0.8015, 0.0587, 0.2108], ["H", 0.9517, 0.8322, 0.901], ["H", 0.2605, 0.445, 0.8367], ["H", 0.5324, 0.3113, 0.8387], ["H", 0.9048, 0.1079, 0.9148]]}, "definitions": "The barrier for holes is the channel's valence edge less the insulator's, and that for electrons is the insulator's conduction edge less the channel's. By our own rule, the glass's valence edge passes over one filled level for every 20 anions, which in oxides usually puts it 0.2 to 0.7 eV under the highest, and with nitrogen can put it further. Its conduction edge passes over up to as many empty levels that are spread over fewer than ten atoms.", "run_times": ["r²SCAN and HSE06 on the channel in our DFT code, 2 runs (3 to 12 atoms): 24 to 45 s each on 16 vCPUs (AMD EPYC, Intel Xeon).", "melt, quench and vibrations of the glass with PET-MAD, 6 runs (118 atoms): 2,269 to 2,342 s each on 4 vCPUs (AMD EPYC).", "r²SCAN relaxation of the glass in our DFT code, 6 runs (118 atoms): 123 to 298 s each on 16 vCPUs (AMD EPYC).", "levels of the glass in our DFT code, once with HSE06 and twice with dielectric-dependent PBE0, 6 runs (118 atoms): 240 to 403 s each on 16 vCPUs (AMD EPYC, Intel Xeon).", "melt and quench of the film with PET-MAD, 16 runs (142 atoms): 2,464 to 4,456 s each on 4 vCPUs (AMD EPYC).", "relaxation of the sheet on the film with PET-MAD and D3, 16 runs (178 atoms): 464 to 859 s each on 4 vCPUs (AMD EPYC).", "r²SCAN+rVV10 relaxation of the stack in our DFT code, 16 runs (178 atoms): 74 to 267 s each on 16 vCPUs (AMD EPYC, Intel Xeon)."]}